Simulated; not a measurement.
{"formula": "KCr2Cl6", "space_group": "P-31m", "property": "electric field gradients and quadrupole couplings", "method": {"name": "r²SCAN+U+rVV10 (U = 1 eV on Cr)", "program": "dft", "known_error": "In our tests on 74 crystals, none a known magnet or with a U, 83 quadrupole couplings lay typically 10% from the measured ones, but small ones can be far off, and in four salts with nearly degenerate d orbitals Fe's Mössbauer splittings were mostly 1.6 to 3 times too large."}, "notes": ["The gradients are for atoms at rest. Vzz is the tensor's principal value of largest size. A coupling is the size of eQVzz/h, for the isotope's tabulated quadrupole moment Q (Stone, IAEA, INDC(NDS)-0833, 2021).", "The remaining notes are on the crystal's structure and ground state.", "In our tests on five chlorides and bromides, the gap in r²SCAN with a U was up to 1.5 eV too narrow.", "r²SCAN+U+rVV10 can choose the wrong magnetic order, or give one to a crystal that really has none."], "caution": "The crystal's structure or ground state is in some doubt; see the notes after the results.", "values": {"sites": {"K": {"Vzz_1e21_V_per_m2": -1.29, "asymmetry": 0.39, "isotope": "39K", "quadrupole_coupling_size_MHz": 1.87, "highest_NQR_line_MHz": 0.96}, "Cr": {"Vzz_1e21_V_per_m2": 5.35, "asymmetry": 0.04, "isotope": "53Cr", "quadrupole_coupling_size_MHz": 19.4, "highest_NQR_line_MHz": 9.7}, "Cl": {"Vzz_1e21_V_per_m2": 11.7, "asymmetry": 0.63, "isotope": "35Cl", "quadrupole_coupling_size_MHz": 23.0, "highest_NQR_line_MHz": 12.3}}}, "structure": {"cell": {"a": 6.317, "c": 6.736}, "sites": [["K", "1a", 0, 0, 0], ["Cr", "2d", "1/3", "2/3", 0.5], ["Cl", "6k", 0.3699, 0, 0.2965]], "relaxed_in": "r²SCAN+U+rVV10 (U = 1 eV on Cr)", "starting_structure": "a calculated one from the Alexandria database"}, "ground_state": {"method": "r²SCAN+U+rVV10", "program": "dft", "energy_above_hull_meV_per_atom": 41, "magnetic_order": "ferromagnetic", "kind_of_order_is_decided_in_this_method": false}, "notes_on_the_results": {"notes": ["By Löwdin's projections, Cl's p orbital along the axis of Vzz holds 1.72 electrons, and the two across it 1.91 each on average. These counts move charge from anions to cations, so they compare only between sites with like neighbours, and to about 0.03 electron. In our tests an imbalance of under 0.2 electron followed the gradient poorly.", "The gradients are those of the magnetic state, whose order, uneven filling of the orbitals or slight distortion can give a site a gradient or an asymmetry that the structure's symmetry forbids. Where it makes a site's atoms differ, the largest is given. Vzz runs from −10.0 to +11.7 at Cl. An NQR line leaves out the hyperfine field of that order, which would split it.", "The remaining notes are on the crystal's structure and ground state.", "The magnetic order is undecided, since the lowest states are too close to rank with confidence.", "In its magnetic order, a distortion strains the crystal by up to 1.7% and shifts atoms by up to 0.08 Å, which is averaged out in the structure that is given.", "The electrons with a U may settle in several states, and this is the lowest that a search found in this cell."]}, "run_times": {"this_property": ["r²SCAN+U+rVV10 single point with electric field gradients (9 atoms, 192 k-points, spin-polarised): 27 s on 16 vCPUs (Intel Xeon).", "r²SCAN+U+rVV10 single point (9 atoms, 192 k-points, spin-polarised): 46 s on 16 vCPUs (Intel Xeon).", "Together these used 19 vCPU-minutes."]}}